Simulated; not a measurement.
{"formula": "KLi2SbI6", "space_group": "R-3", "property": "relaxed structure and formation energy", "method": {"name": "r²SCAN+rVV10", "program": "our DFT code"}, "notes": ["A learned potential took the relaxation's first steps, and DFT finished it. No distortion of lower symmetry was looked for, except any that an order of spins or orbitals brings, so the crystal may be unstable against one.", "The values with spin–orbit coupling rest on a further run, with no atom moved. All the others leave it out. In our tests on six compounds, our DFT code and VASP differed by 0.01 eV per atom on average in the coupling's effect on the formation energy.", "The hull is built from a list of measured and predicted phases of these elements, in the same method. Most of those were relaxed by a learned potential and then loosely by DFT, which in a few left the potential's cell as it was.", "The formation energy is relative to bcc K, bcc Li, rhombohedral Sb and solid I₂.", "Our list of phases has no other structure of this formula, so none was compared.", "The gap of a halide in r²SCAN+rVV10 is typically 25 to 35% too narrow, by our tests.", "With spin–orbit coupling a gap in r²SCAN+rVV10 is usually too narrow, so it needn't be nearer the real one than the gap without."], "values": {"formation_energy_eV_per_atom": -1.012, "energy_above_hull_meV_per_atom": 26, "cohesive_energy_eV_per_atom": 2.58, "band_gap_eV": 2.9, "gap_is_direct": false, "least_direct_gap_eV": 2.95, "density_g_per_cm3": 3.99, "volume_Å3_per_atom": 38.99, "magnetic_order": "none", "formation_energy_with_spin_orbit_eV_per_atom": -0.996, "band_gap_with_spin_orbit_eV": 2.6, "least_direct_gap_with_spin_orbit_eV": 2.64, "dimensions_of_bonding": 3, "is_polar": false, "nearest_neighbours_Å": {"Li–I": 2.95, "Sb–I": 3.02, "K–I": 3.45}, "neighbours": {"K": "6 I at 3.45 Å [KI₆ octahedron, angles 79 to 101°]", "Li": "6 I (3 at 2.95 and 3 at 3.06 Å) [LiI₆ octahedron]", "Sb": "6 I at 3.02 Å [SbI₆ octahedron]", "I": "2 Li at 2.95 and 3.06 Å, 1 Sb at 3.02 Å and 1 K at 3.45 Å"}, "lowest_mixture_of_other_formulas": [{"formula": "K3Sb2I9", "space_group": "P2_1/c", "share_of_atoms": 0.467, "formation_energy_eV_per_atom": -0.95, "structure_is_by_analogy": true}, {"formula": "LiI", "space_group": "Fm-3m", "share_of_atoms": 0.4, "formation_energy_eV_per_atom": -1.365, "structure_is_from": "the Materials Project"}, {"formula": "SbI3", "space_group": "R-3", "share_of_atoms": 0.133, "formation_energy_eV_per_atom": -0.367, "structure_is_from": "the Materials Project"}], "energy_above_that_mixture_meV_per_atom": 26}, "structure": {"cell": {"a": 7.444, "c": 24.373}, "sites": [["K", "3a", 0, 0, 0], ["Li", "6c", 0, 0, 0.1676], ["Sb", "3b", 0, 0, 0.5], ["I", "18f", -0.003, 0.3241, 0.7632]], "relaxed_in": "r²SCAN+rVV10", "before_relaxation": {"source": "a calculated one from the Alexandria database", "space_group": "R-3", "cell": {"a": 7.543, "c": 25.59}, "sites": [["K", "3a", 0, 0, 0], ["Li", "6c", 0, 0, 0.1679], ["Sb", "3b", 0, 0, 0.5], ["I", "18f", 0.0007, 0.33, 0.7668]]}}, "notes_on_the_results": {"notes": ["Through its 6 I, Li shares edges with 3 Li and 3 Sb. Through its 6 I, Sb shares edges with 6 Li. That count leaves out K.", "No moments survive from a start with parallel spins.", "The band gap is indirect, from a point near k = (0.11, 0.15, 0.21) to the zone-boundary point k = (0.5, 0, 0.5). The least direct gap lies at a point near k = (0.29, −0.11, 0.22). Here k is in the reciprocal axes of the conventional cell."], "on_the_method": {"known_error": "On compounds with a large volume per atom in our tests, it missed measured formation enthalpies by 0.06 eV per atom and volumes by 1.7% on average. Its competing phases and elements may have used any of our builds. Put on one zero, their energies agreed within 0.13 meV per atom in nine of ten, but about one magnetic run in fifty ended in another state."}}, "run_times": {"relaxation_and_ground_state": ["The learned potential PET-MAD, first guess at the structure, which DFT may not use (10 atoms): 11 s on 4 vCPUs (AMD EPYC).", "Our DFT code, r²SCAN+rVV10 single point, 2 runs (10 atoms): 7 s (16 k-points) and 8 s (25 k-points, spin-polarised) on 4 vCPUs (Intel Xeon).", "Our DFT code, r²SCAN+rVV10 relaxation (10 atoms, 25 k-points, 6 steps): 12 s on 4 vCPUs (Intel Xeon).", "Our DFT code, r²SCAN+rVV10 relaxation (10 atoms, 100 k-points, 2 steps): 7 s on 16 vCPUs (Intel Xeon).", "Our DFT code, r²SCAN+rVV10 single point with band energies, 2 runs (10 atoms, 25 k-points): 11 s (bands at 51 k-points) and 11 s (bands at 41 k-points) on 16 vCPUs (Intel Xeon).", "Our DFT code, r²SCAN+rVV10 single point with band energies (10 atoms, 25 k-points, bands at 30 k-points): 18 s on 4 vCPUs (Intel Xeon).", "Our DFT code, r²SCAN+rVV10+SOC single point with band energies, 2 runs (10 atoms, 16 k-points): 10 s (bands at 11 k-points) and 10 s (with a search for the band edges over many further k-points) on 16 vCPUs (Intel Xeon).", "Together these used 17 vCPU-minutes."]}}